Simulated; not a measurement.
{"formula": "Ba2AuAs", "space_group": "Fm-3m", "property": "lattice thermal conductivity", "of": {"temperature_K": 300}, "method": {"name": "the phonons' Boltzmann equation with three-phonon, four-phonon and isotope scattering, and wave-like tunnelling between branches, on forces from r²SCAN+rVV10", "program": "Our DFT code, phono3py 4.13 and FourPhonon 1.3, with our own scripts for the force constants", "known_error": "In our test of r²SCAN near 300 K on 44 crystals that are bonded in three dimensions, it lay typically 13% above single crystals' measured values and 50% above polycrystals', and one in ten was off by a factor of 2."}, "notes": ["The crystal is taken as perfectly ordered, and any mixing of its elements on one kind of site, as in a solid solution, would usually lower the conductivity, and greatly if their masses differ widely.", "The conductivity is a mean over directions, for the perfect lattice as it is at 0 K, whether or not that survives to this temperature.", "The force constants were fitted to the forces in 72 randomly displaced supercells, with Born charges found by perturbation theory in our DFT code with r²SCAN.", "The strongest bonds set the cubic forces' share, which says little of a loosely held atom.", "The carriers' medians are weighted by the heat that each mode carries, and that of the free path needn't be the product of the other two. These medians follow whichever modes still carry the heat, so more scattering can raise them.", "Branches are counted from the lowest at each wavevector.", "The phonons' mesh has 3,375 wavevectors, and a listed mode's share of the heat is that of all its equivalent wavevectors together. The modes nearest Γ also stand for the longer waves that the mesh misses, so their shares, and those of the lowest frequencies, depend on the mesh.", "Tunnelling between branches is in the conductivity, and is left out of the shares of the heat and of the medians.", "Wavevectors q are in the reciprocal axes of the conventional cell.", "The values leave out spin–orbit coupling."], "caution": "The crystal's structure or ground state is in some doubt; see the notes after the results.", "values": {"conductivity_W_per_m_K": 1.0, "isotopically_pure_conductivity_W_per_m_K": 1.0, "conductivity_in_100_nm_grains_W_per_m_K": 0.86, "frequency_below_which_heat_is_carried_in_100_nm_grains_cm-1": {"50%": 61, "90%": 103}, "percent_of_heat_by_the_lowest_three_branches_in_100_nm_grains": 39, "lattice_thermal_diffusivity_mm2_per_s": 0.76, "isochoric_heat_capacity_MJ_per_m3_K": 1.32, "heat_carriers": {"median_free_path_nm": 4.3, "median_speed_km_per_s": 1.4, "median_lifetime_ps": 4.0, "percent_of_heat_capacity_that_carries_half_the_heat": 5.4}, "frequency_below_which_heat_is_carried_cm-1": {"50%": 56, "90%": 99}, "percent_of_heat_by_frequency_cm-1": {"0 to 20": 23, "20 to 40": 22, "40 to 60": 11, "60 to 80": 24, "80 to 100": 11, "100 to 120": 4, "120 to 140": 6}, "percent_of_heat_by_branch": {"1": 13, "2": 19, "3": 15, "4": 5, "5": 10, "6": 14, "7 to 12": 24}, "modes_that_carry_the_most_heat": [{"branch": 2, "at": "q = (2/15, 2/15, 0)", "equivalent_wavevectors": 12, "frequency_cm-1": 15, "speed_km_per_s": 1.7, "lifetime_ps": 72, "percent_of_heat": 3.8}, {"branch": 3, "at": "q = (2/15, 0, 0)", "equivalent_wavevectors": 6, "frequency_cm-1": 18, "speed_km_per_s": 3.0, "lifetime_ps": 38, "percent_of_heat": 3.8}, {"branch": 2, "at": "q = (1/15, 1/15, 1/15)", "equivalent_wavevectors": 8, "frequency_cm-1": 9, "speed_km_per_s": 1.8, "lifetime_ps": 61, "percent_of_heat": 3.1}, {"branch": 1, "at": "q = (1/15, 1/15, 1/15)", "equivalent_wavevectors": 8, "frequency_cm-1": 9, "speed_km_per_s": 1.8, "lifetime_ps": 61, "percent_of_heat": 3.1}, {"branch": 3, "at": "q = (1/15, 1/15, 1/15)", "equivalent_wavevectors": 8, "frequency_cm-1": 15, "speed_km_per_s": 2.9, "lifetime_ps": 22, "percent_of_heat": 3.0}, {"branch": 3, "at": "q = (1/5, 1/15, 1/15)", "equivalent_wavevectors": 24, "frequency_cm-1": 28, "speed_km_per_s": 2.6, "lifetime_ps": 9.4, "percent_of_heat": 2.1}, {"branch": 3, "at": "q = (2/15, 2/15, 0)", "equivalent_wavevectors": 12, "frequency_cm-1": 24, "speed_km_per_s": 2.8, "lifetime_ps": 12, "percent_of_heat": 1.6}, {"branch": 2, "at": "q = (1/5, 1/5, 1/15)", "equivalent_wavevectors": 24, "frequency_cm-1": 22, "speed_km_per_s": 1.4, "lifetime_ps": 26, "percent_of_heat": 1.5}], "heat_capacity_weighted_anharmonic_linewidth_percent_of_frequency": 3.8, "cubic_forces_at_classical_thermal_displacements_percent_of_harmonic": 23, "four_phonon_percent_of_heat_carrying_phonons_scattering": 14, "tunnelling_percent_of_conductivity": 8}, "structure": {"cell": {"a": 7.918}, "sites": [["Ba", "8c", 0.25, 0.25, 0.25], ["Au", "4a", 0, 0, 0], ["As", "4b", 0.5, 0.5, 0.5]], "relaxed_in": "r²SCAN+rVV10", "starting_structure": "a calculated one from the Open Quantum Materials Database"}, "ground_state": {"method": "r²SCAN+rVV10", "program": "our DFT code", "energy_above_hull_meV_per_atom": 16, "magnetic_order": "none"}, "repeats": [{"of": "the phonons' Boltzmann equation", "report": ["Lattice thermal conductivity at 300 K: 1.01 W/(m K), as a mean over directions. phono3py solved the phonons' Boltzmann equation with three-phonon and isotope scattering, and FourPhonon's rates of four-phonon scattering. The force constants were fitted to the forces of VASP's r²SCAN+rVV10 in 72 randomly displaced supercells, with Born charges found by perturbation theory in our DFT code with r²SCAN. VASP repeated the displaced supercells, on our DFT code's structure, and its restoring forces differ by 0.4%. The whole fit was made again, to its forces alone.", "The heat capacity is 1.32 MJ/(m³ K). In displacements as large as classical thermal motion's, the cubic forces are 23% of the harmonic ones. The strongest bonds set that figure, which says little of a loosely held atom. Over all the modes, most of which carry little heat, the phonons' widths are on average 3.8% of their frequencies. Four-phonon collisions make 14% of the scattering of those that carry the heat.", "Half of the heat is carried by phonons below 56 cm⁻¹, and nine tenths below 99, in a spectrum that reaches 147. Half is carried by free paths of over 4.2 nm, in modes that hold 5.4% of the heat capacity. Half is carried by phonons that are faster than 1.4 km/s, and half by those that live longer than 3.9 ps. These medians follow whichever modes still carry the heat, so more scattering can raise them.", "It would be 16% higher without four-phonon scattering, the same with one isotope of each element, and the same by relaxation times, which treat every collision as resisting the flow. Tunnelling between modes gives 8% of it, or 0.08 W/(m K), which is left out of the shares of the heat above. Our own correction for the longest sound waves, which phono3py's mesh samples poorly, gives 7% of it. In grains of 100 nm, whose walls scatter every phonon, it is 0.86 W/(m K), or 85% as much. That includes 0.08 W/(m K) of tunnelling, which was calculated again with the walls' scattering added to the modes' widths. Tunnelling isn't calculated again for the mean values without four-phonon scattering and with one isotope of each element, but is held at 0.08 W/(m K).", "Any Born charges are our DFT code's, and the same programs solved the Boltzmann equation for both."], "run_times": {"this_calculation": ["phono3py and FourPhonon, phonon Boltzmann transport with three-phonon scattering and randomly sampled four-phonon processes, after a fit of force constants to given forces (4 atoms, 3,375 three-phonon q-points): 2.5 min on 16 vCPUs (AMD EPYC)."]}}], "notes_on_the_results": {"notes": ["The conductivity would be 16% higher without four-phonon scattering, and unchanged in the relaxation-time approximation.", "Our own correction for the longest sound waves, which phono3py's mesh samples poorly, gives 7% of the conductivity.", "The grains' walls are taken to scatter every phonon. The conductivity in grains includes 0.08 W/(m K) of tunnelling, which was calculated again with the walls' scattering added to the modes' widths.", "Tunnelling isn't calculated again for the mean values without four-phonon scattering and with one isotope of each element, but is held at 0.08 W/(m K).", "By the fitted force constants, the lowest optical mode at Γ is 59 cm⁻¹, with 64% of its kinetic energy on Au and 26% on Ba; and the lowest mode of the waves that double the cell, at L, is 37 cm⁻¹, moving the atoms mostly across the wavevector, with 84% of its kinetic energy on Au and 16% on Ba. Under 40 cm⁻¹ the fit can be off by tens of cm⁻¹, and can hide a weak instability. A mode can be low because its atoms are heavy, so these shares needn't show which atom is held most loosely.", "A separate calculation of its harmonic spectrum, by frozen waves, found no imaginary mode at its own wavevectors.", "The remaining notes are on the crystal's structure and ground state.", "At its size, the gap in r²SCAN+rVV10 is typically 20 to 40% too narrow, by our tests, and can be under half the real one."]}, "run_times": {"this_property": ["Our DFT code, r²SCAN+rVV10 single point, 44 runs: from 8 s (32 atoms, 6 k-points) to 25 s (32 atoms, 24 k-points) on 16 vCPUs (AMD EPYC), summing to 8.4 min.", "Our DFT code, r²SCAN+rVV10 single point, 32 runs: from 11 s (16 atoms, 12 k-points) to 29 s (24 atoms, 2×2×2 k-mesh) on 4 vCPUs (AMD EPYC), summing to 10 min.", "Our DFT code, r²SCAN DFPT permittivity and Born charges with their ground state (4 atoms, 6×6×6 k-mesh, 8×8×8 k-mesh for the density and further k-points of its own for the field's response): 41 s on 4 vCPUs (AMD EPYC).", "phono3py and FourPhonon, phonon Boltzmann transport with three-phonon scattering and randomly sampled four-phonon processes, after a fit of force constants to given forces (4 atoms, 3,375 three-phonon q-points): 1.9 min on 16 vCPUs (AMD EPYC)."]}}